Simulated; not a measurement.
{"formula": "Sr3LaV4O12", "space_group": "I4/m", "property": "Bader charges", "method": {"name": "r²SCAN+U (U = 1 eV on V), with Bader's analysis of the density", "program": "our DFT code", "known_error": "In our tests on over 100 crystals, our DFT code's and VASP's mean charges of an element differed by 0.01 e in the median, and by about 0.3 e at most, in perchlorates, where our DFT code's match a calculation with all the electrons."}, "notes": ["A Bader charge is not an oxidation state: in a salt it's usually smaller, and in an alloy it also counts how the atoms share the space.", "Our own script averages the atoms' charges, and gives any maximum of the density on a bond between two like atoms of a non-metal or metalloid to those atoms.", "Electrons between the atoms, as in an electride, count as an atom's unless the density has a maximum there.", "The remaining notes are on the crystal's structure and ground state.", "r²SCAN+U can choose the wrong magnetic order, or give one to a crystal that really has none.", "A U can give moments to a compound with one d electron that really has none, as it does the metal SrVO₃, and VO₂, whose ions really pair.", "With a U, an order of the d orbitals can distort a crystal far more than it really does."], "caution": "The crystal's structure or ground state is in some doubt; see the notes after the results.", "structure": {"cell": {"a": 7.68, "c": 7.854}, "sites": [["Sr", "2a", 0, 0, 0], ["Sr", "4c", 0, 0.5, 0], ["La", "2b", 0, 0, 0.5], ["V", "8f", 0.25, 0.25, 0.25], ["O", "8h", 0.2624, 0.2644, 0], ["O", "16i", 0.0065, 0.2479, 0.243]], "relaxed_in": "r²SCAN+U (U = 1 eV on V)", "starting_structure": "a guess, made by putting other elements into another crystal's structure, and relaxing or resizing it with learned potentials"}, "values": {"mean_charges_e": {"Sr": 1.63, "La": 2.16, "V": 2.14, "O": -1.3}, "mean_basin_volumes_Å3": {"Sr": 15.2, "La": 17.1, "V": 6.8, "O": 11.8}}, "ground_state": {"method": "r²SCAN+U", "program": "our DFT code", "energy_above_hull_meV_per_atom": 0, "magnetic_order": "antiferromagnetic"}, "notes_on_the_results": {"notes": ["The remaining notes are on the crystal's structure and ground state.", "The crystal's relaxation began in space group Im-3m with 20 atoms in the primitive cell, and didn't keep that symmetry.", "Against the structure on which the magnetic orders were first compared, the lowest one's relaxation strains the crystal by up to 1.5% and shifts atoms by up to 0.14 Å.", "The crystal comes out as a metal with its U, which suits insulators: a U favours moments, and an order of charges or orbitals that would open a gap can be missed."]}, "run_times": {"this_property": ["Our DFT code, r²SCAN+U single point with Bader charges (40 atoms, 200 k-points, spin-polarised): 1.7 min on 16 vCPUs (AMD EPYC)."]}}